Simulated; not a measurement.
{"formula": "C3H7MnNO6", "space_group": "Pna2_1", "property": "orbital make-up of the electronic states", "method": {"name": "r²SCAN+U+rVV10 (U = 1.7 eV on Mn), with Löwdin's projections of the states", "program": "our DFT code", "known_error": "In our tests on eleven compounds of Cr to Ni, VASP's U, which acts on other orbitals than our DFT code's, gave the d states 1 to 9 points more of the valence edge, in one made the lowest empty state another band's, and moved the d states' centre up by up to 0.4 eV and the anion's p down by up to 0.6 in the five where those were compared, while another choice of orbitals often changes a share by 10 to 60% of itself."}, "notes": ["Our DFT code projects the states on free atoms' orbitals, made orthogonal by Löwdin's method, and our own script averages over energy, so counts and shares are approximate.", "A shell's centre is the mean energy of the middle 80% of its filled states, over all its element's atoms, and its marks are the means around their 10% and 90% points. Its count includes its share of the bonds, so a formally empty shell has one too.", "Energies are from the valence-band top, and states are counted down to −12 eV. A shell may have gaps between its marks, so its centre is a mean and needn't be a level. Weight in a distant band can pull a mark far out, and the centre too.", "The U lowers the filled states of the shell that it acts on and raises the empty ones, so these figures depend on its size.", "The shares of the highest filled and the lowest empty state are means over any states that are degenerate with them. Those within 0.3 eV can differ, since a flatter band nearby can outweigh that state.", "The rest of the states lies in shells that aren't named, such as most elements' outer s, or in no orbital, as between the atoms. Most metals' empty p shells aren't projected on, so their neighbours' counts and shares take in part of that weight.", "The remaining notes are on the crystal's structure and ground state.", "In our tests on oxides of divalent Mn or Ni, the gap in r²SCAN with a U was mostly too narrow, by up to 1.8 eV.", "r²SCAN+U+rVV10 can choose the wrong magnetic order, or give one to a crystal that really has none."], "caution": "Some of these results are doubtful; see the notes after them.", "structure": {"cell": {"a": 6.795, "b": 9.337, "c": 10.548}, "sites": [["N", "4a", 0.1566, 0.1316, -0.0017], ["H", "4a", 0.0135, 0.1024, 0.0207], ["H", "4a", 0.0617, 0.2342, 0.3688], ["H", "4a", 0.1407, 0.7668, 0.0652], ["H", "4a", 0.163, 0.1691, 0.9069], ["H", "4a", 0.2077, 0.2064, 0.0611], ["H", "4a", 0.1962, 0.9759, 0.344], ["H", "4a", 0.2463, 0.0433, 0.0061], ["Mn", "4a", 0.1054, 0.4963, 0.2091], ["C", "4a", 0.0506, 0.7908, 0.796], ["C", "4a", 0.196, 0.4658, 0.9219], ["C", "4a", 0.2475, 0.2887, 0.6391], ["O", "4a", 0.0175, 0.462, 0.8956], ["O", "4a", 0.0665, 0.7045, 0.7046], ["O", "4a", 0.1505, 0.9018, 0.813], ["O", "4a", 0.1498, 0.4017, 0.6255], ["O", "4a", 0.2306, 0.1989, 0.7271], ["O", "4a", 0.2339, 0.9573, 0.533]], "relaxed_in": "r²SCAN+U+rVV10 (U = 1.7 eV on Mn)", "starting_structure": "a measured one from the Crystallography Open Database"}, "values": {"filled_shells": {"N 2p": {"electrons_per_atom": 4.2, "centre_eV": -8.27, "lower_mark_eV": -8.8, "upper_mark_eV": -6.3}, "H 1s": {"electrons_per_atom": 0.6, "centre_eV": -7.54, "lower_mark_eV": -10.3, "upper_mark_eV": -2.1}, "Mn 3d": {"electrons_per_atom": 5.2, "centre_eV": -2.02, "lower_mark_eV": -4.5, "upper_mark_eV": 0.0}, "C 2p": {"electrons_per_atom": 2.0, "centre_eV": -7.11, "lower_mark_eV": -10.2, "upper_mark_eV": -5.2}, "O 2p": {"electrons_per_atom": 4.8, "centre_eV": -4.3, "lower_mark_eV": -8.3, "upper_mark_eV": -1.8}}, "shares_within_0.3_eV_of_the_valence_band_top_percent": {"Mn 3d": 52, "O 2p": 40, "H 1s": 3, "C 2p": 1, "the rest": 3}, "shares_within_0.3_eV_of_the_conduction_band_bottom_percent": {"C 2p": 50, "O 2p": 32, "Mn 3d": 9, "H 1s": 1, "the rest": 9}, "shares_of_the_highest_filled_state_percent": {"Mn 3d": 51, "O 2p": 41, "H 1s": 4, "C 2p": 1, "the rest": 3}, "shares_of_the_lowest_empty_state_percent": {"C 2p": 47, "O 2p": 32, "Mn 3d": 9, "H 1s": 1, "the rest": 11}}, "ground_state": {"method": "r²SCAN+U+rVV10", "program": "our DFT code", "energy_above_hull_meV_per_atom": 102, "magnetic_order": "antiferromagnetic", "kind_of_order_is_decided_in_this_method": false}, "notes_on_the_results": {"notes": ["What a shell has below the lowest energy that is counted, as in the 2s bands of N, O and F, is left out, so its count can be short. That limit may run through a band here, so the marks and centres of H 1s and C 2p may depend on it.", "The remaining notes are on the crystal's structure and ground state.", "The magnetic order is undecided, since the lowest states are too close to rank with confidence.", "The gap depends on the order: in r²SCAN+U+rVV10 and on the same k-points, another state, with a net moment of 2.5 μB per formula unit, has a gap that is 0.11 eV narrower."]}, "run_times": {"this_property": ["Our DFT code, r²SCAN+U+rVV10 single point with density of states (72 atoms, 36 k-points, 288-point k-mesh for the density of states, spin-polarised): 14 min on 16 vCPUs (AMD EPYC)."]}}